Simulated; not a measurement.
{"formula": "Ta6PtSn", "space_group": "Pm-3", "property": "magnetic ground state among collinear orders", "method": {"name": "r²SCAN", "program": "dft", "known_error": "On metals with no moment on V to Ni or in an f shell in our tests, it told rightly whether a magnet has a net moment or is an antiferromagnet in 4 of 7, gave moments to 7 of 18 that have no magnetic order, and made weak magnets' moments several times too large. Its competing phases and elements may have used any of our builds. Put on one zero, their energies agreed within 0.13 meV per atom in nine of ten, but about one magnetic run in fifty ended in another state."}, "notes": ["The moments are spins alone, and a site's is that within a sphere whose radius is about 0.4 of its atom's shortest bond.", "The values with spin–orbit coupling rest on a further run, with no atom moved and the spins started along c. All the others leave it out.", "The polarisation is averaged over about 0.1 eV.", "r²SCAN puts grey tin, the reference for Sn, about 0.1 eV per atom too far below white tin, the metal (against the real difference in Mehl et al., arXiv:2010.07168). So a metal's formation energy can be about 0.1 eV too high for each Sn atom, as our fit to measured intermetallics also finds, with a wide scatter. That changes its energy above the hull only where elemental Sn is a competing phase."], "caution": "Some of these results are doubtful; see the notes after them.", "values": {"magnetic_order": "ferromagnetic", "kind_of_order_is_decided_in_this_method": false, "net_moment_μB_per_formula_unit": 0.74, "magnetisation_T": 0.06, "site_moments_μB": {"Ta": 0.06, "Pt": 0.08}, "spin_polarisation_at_fermi_level_percent": 18, "with_spin_orbit": {"net_spin_moment_μB_per_formula_unit": 0.0}, "without_it_on_the_same_k_points": {"net_spin_moment_μB_per_formula_unit": 0.62}, "list_of_orders": [{"order": "parallel spins", "energy_meV_per_magnetic_atom": -0.7}, {"order": "no moments", "energy_meV_per_magnetic_atom": 0}]}, "structure": {"cell": {"a": 5.229}, "sites": [["Ta", "6f", 0.2463, 0, 0.5], ["Pt", "1a", 0, 0, 0], ["Sn", "1b", 0.5, 0.5, 0.5]], "relaxed_in": "r²SCAN", "starting_structure": "a calculated one from the Open Quantum Materials Database"}, "ground_state": {"method": "r²SCAN", "program": "dft", "energy_above_hull_meV_per_atom": 58}, "notes_on_the_results": {"notes": ["By their coarse meshes of k-points, the list's energies can be several meV off.", "The magnetic order is undecided, since the lowest states are too close to rank with confidence. One of them has no moments, and the values are for another. DFT often gives a metal weak moments that the real one lacks, so this one's may not be real.", "This is the lowest state found from seven collinear starts. The list's distances and energies, per Ta or Pt atom, are from rougher runs with fewer k-points, on the structure relaxed from parallel spins. With the full k-points, and relaxed only where that promised a gain, the best other state lies 0.8 meV per Ta or Pt atom higher.", "Its states at the Fermi level have no value with spin–orbit coupling, since the ground state and the further runs with it and without it don't all have the same net moment, which may or may not be the coupling's doing.", "The moments vanish in a run with spin–orbit coupling, so the magnetic order that is given may exist only without it."]}}